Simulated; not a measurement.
{"molecule": "Ti(SiH3)4", "what": "The cross section and rate for the ionisation of tetrakis(silyl)titanium by electrons, with its polarisability, in the gas", "formula": "H12Si4Ti", "ligands": {"SiH3": "silyl"}, "about": "Each species is calculated as one molecule in vacuum, in its lowest form found. Molecules are chosen to fill series, and some have never been made.", "series": ["The ions of M(SiH3)4, in the gas", "The ions of TiX4, in the gas", "The ions of Ti(SiH3)₄₋ₙClₙ, in the gas", "The ions of Ti(SiH3)₄₋ₙ(NMe2)ₙ, in the gas", "The ions of Ti(SiH3)₄₋ₙ(OMe)ₙ, in the gas"], "method": {"structure": "The lowest form found of the neutral, a singlet, from starts that the learned potential OrbMol-v2 proposed. It was relaxed in ωB97X-D3(BJ), in PySCF.", "cross_section": "The binary-encounter-Bethe (BEB) model of Kim and Rudd (Phys. Rev. A 50, 3954), a formula with no fitted constant, on the binding and kinetic energies of Hartree–Fock orbitals from PySCF 2.15.1. Those are in def2-TZVP. The level with the largest share (97%) of the orbital that ωB97X-D3(BJ)'s ion lacks is moved to ωB97M-V's vertical ionisation energy, as is any that lies above that, and the others keep Hartree–Fock's energies, which are often too deep. The rates depend strongly on those levels, so they're rougher than the peak. It's the total over all the ions that a collision gives, but leaves out excitation followed by autoionisation. Orbitals of like energies are listed together. Atoms beyond Ne have that basis uncontracted, and SBKJC core potentials, after Huo and Kim (Chem. Phys. Lett. 319, 576). Ionisation from those cores is left out.", "on_G₀W₀'s_levels": "The same sum, on ωB97X-D3(BJ)'s orbitals in that basis, with their binding energies from PySCF's G₀W₀ (density-fitted, by analytic continuation), and with no level moved. Each estimates a band of the photoelectron spectrum, without spin–orbit coupling, though beyond about 20 eV a real band often breaks up into satellites. Levels that DFT puts deeper than 40 eV only keep DFT's energies, and are marked so. A level's make-up is Löwdin's, in the free atoms' orbitals.", "dipole_and_polarisability": "ωB97M-V without its VV10 term, in PySCF, with all electrons in x2c-TZVPPall and diffuse functions. The polarisability is the electronic part alone, from the dipole in small static fields."}, "checks_against_measurements": ["On 1 measured peak cross section of a transition metal's compound, BEB on Hartree–Fock's levels is off by 0.30 Å² (2.0%), but that is too few to judge. BEB on G₀W₀'s levels is off by 9.7%.", "The rates, and the cross sections away from the peak, aren't checked.", "On 23 measured first photoelectron bands of transition metals' compounds (mostly closed shells), G₀W₀ is off by a mean of 0.25 eV (2.6%) and at most 0.7 eV, which passes the limit of 5% that was set beforehand. Their deeper levels aren't checked.", "On 16 measured polarisabilities (of hydrides, halides, three metallocenes and OsO4), ωB97M-V is off by a mean of 0.31 Å³ (3.6%), which passes the limit of 6% that was set beforehand, as do its trends. It had no case like this one, so this counts as unchecked."], "doubts": ["Some of these results are doubtful; see the notes after them."], "vertical_ionisation_energy_eV": {"ωB97M-V": 8.8, "PBE0-D3(BJ)": 8.57, "r²SCAN-D4": 8.47, "B2GP-PLYP-D3(BJ)": 9.31, "CCSD(T)": 8.94}, "Hartree–Fock_orbitals_[binding_eV,kinetic_eV,electrons]": [[10.1, 32.4, 6, "moved to the ionisation energy"], [11.3, 13.0, 2], [13.2, 14.2, 16], [19.4, 9.5, 6], [19.7, 8.1, 2], [52.5, 66.6, 6], [83.0, 37.6, 2]], "BEB_cross_section_Å²": {"10 eV": 0.644, "12 eV": 1.84, "15 eV": 5.01, "20 eV": 10.7, "30 eV": 18.0, "50 eV": 22.2, "70 eV": 22.2, "100 eV": 20.6, "200 eV": 15.3, "500 eV": 8.55, "1000 eV": 5.07}, "its_peak": {"eV": 60, "Å²": 22.5}, "BEB_rate_coefficient_for_Maxwellian_electrons_m³_per_s": {"kT = 2 eV": {"value": 1e-15, "with_the_methods'_highest_and_lowest_ionisation_energies": [7.8e-16, 1.2e-15]}, "kT = 3 eV": {"value": 6.9e-15, "with_the_methods'_highest_and_lowest_ionisation_energies": [5.9e-15, 7.8e-15]}, "kT = 5 eV": {"value": 4e-14, "with_the_methods'_highest_and_lowest_ionisation_energies": [3.6e-14, 4.3e-14]}, "kT = 10 eV": {"value": 1.8e-13, "with_the_methods'_highest_and_lowest_ionisation_energies": [1.8e-13, 1.9e-13]}}, "on_G₀W₀'s_levels": {"G₀W₀_levels_[binding_eV,kinetic_eV,electrons,make-up]": [[9.1, 38.1, 6, "48% Si 3p, 35% Ti 3d"], [10.5, 13.0, 2, "59% Si 3p, 23% Ti 4s"], [12.5, 14.3, 16, "57% H 1s, 38% Si 3p"], [17.5, 9.5, 6, "52% Si 3s, 43% H 1s"], [17.8, 8.1, 2, "51% Si 3s, 39% H 1s"], [45.1, 65.5, 6, "99% Ti 3p", "DFT's"], [70.5, 37.0, 2, "96% Ti 3s", "DFT's"]], "BEB_cross_section_Å²": {"10 eV": 0.404, "12 eV": 1.6, "15 eV": 5.51, "20 eV": 11.8, "30 eV": 19.4, "50 eV": 23.6, "70 eV": 23.6, "100 eV": 21.9, "200 eV": 16.2, "500 eV": 9.01, "1000 eV": 5.34}, "its_peak": {"eV": 58, "Å²": 23.9}, "BEB_rate_coefficient_for_Maxwellian_electrons_m³_per_s": {"kT = 2 eV": 9.5e-16, "kT = 3 eV": 7.1e-15, "kT = 5 eV": 4.3e-14, "kT = 10 eV": 2e-13}, "agreement": "Its first level, at 9.09 eV, is 3% above ωB97M-V's vertical ionisation energy. Its peak is 6% above that on Hartree–Fock's levels, and its rate at kT = 3 eV is 3% above theirs."}, "in_ωB97M-V": {"dipole_moment_D": 0.01, "mean_polarisability_Å³": 28.0}, "atoms_in_ωB97X-D3(BJ)_Å": "Ti 0.000 0.000 0.000; Si -1.541 -0.381 2.020; H -1.391 0.717 3.021; H -2.972 -0.427 1.598; H -1.220 -1.670 2.701; Si -0.795 -1.489 -1.936; H -2.021 -0.925 -2.574; H 0.259 -1.605 -2.988; H -1.117 -2.865 -1.454; Si 2.418 -0.615 0.619; H 2.764 -0.123 1.985; H 2.616 -2.095 0.600; H 3.386 -0.011 -0.345; Si -0.129 2.464 -0.719; H -1.535 2.962 -0.675; H 0.378 2.642 -2.112; H 0.693 3.327 0.182", "notes_on_the_results": {"doubts": ["In the reference determinant of CCSD(T), Ti(SiH3)4⁺ at the neutral's structure is a mixture of spins (⟨S²⟩ is 0.91, against 0.75 for a pure doublet), which makes CCSD(T) and B2GP-PLYP-D3(BJ) less sure."]}, "run_times": ["ωB97X-D3(BJ) relaxations of a neutral species, with its vibrations, and its single points in four functionals and with spin–orbit coupling, and its ions at that structure, its Hartree–Fock orbitals and its dipole in small fields, in PySCF (17 atoms): 952 s on 8 vCPUs (AMD EPYC).", "ωB97X-D3(BJ) single points of a neutral and its cation, with the neutral's Hartree–Fock orbitals and G0W0 levels, in PySCF (17 atoms): 283 s on 4 vCPUs (Intel Xeon)."]}